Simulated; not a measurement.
{"formula": "Sr5Zn4Al", "space_group": "P4/mmm", "property": "Bader charges", "method": {"name": "r²SCAN, with Bader's analysis of the density", "program": "our DFT code", "known_error": "In our tests on over 100 crystals, our DFT code's and VASP's mean charges of an element differed by 0.01 e in the median, and by about 0.3 e at most, in perchlorates, where our DFT code's match a calculation with all the electrons."}, "notes": ["A Bader charge is not an oxidation state: in a salt it's usually smaller, and in an alloy it also counts how the atoms share the space.", "Our own script averages the atoms' charges, and gives any maximum of the density on a bond between two like atoms of a non-metal or metalloid to those atoms.", "Electrons between the atoms, as in an electride, count as an atom's unless the density has a maximum there."], "values": {"mean_charges_e": {"Sr": 1.23, "Zn": -1.22, "Al": -1.31}, "mean_basin_volumes_Å3": {"Sr": 22.0, "Zn": 36.5, "Al": 40.5}}, "structure": {"cell": {"a": 3.889, "c": 19.6}, "sites": [["Sr", "1a", 0, 0, 0], ["Sr", "2g", 0, 0, 0.1988], ["Sr", "2g", 0, 0, 0.3966], ["Zn", "2h", 0.5, 0.5, 0.0982], ["Zn", "2h", 0.5, 0.5, 0.2987], ["Al", "1d", 0.5, 0.5, 0.5]], "relaxed_in": "r²SCAN", "starting_structure": "a calculated one from the Alexandria database"}, "ground_state": {"method": "r²SCAN", "program": "our DFT code", "energy_above_hull_meV_per_atom": 61, "magnetic_order": "none"}, "run_times": {"this_property": ["Our DFT code, r²SCAN single point with Bader charges (10 atoms, 324 k-points): 22 s on 4 vCPUs (AMD EPYC)."]}}